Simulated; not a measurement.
{"formula": "Pd5Pt7", "space_group": "C2/m", "property": "electric field gradients and quadrupole couplings", "method": {"name": "r²SCAN", "program": "dft", "known_error": "In our tests on 74 crystals, none a known magnet or with a U, 83 quadrupole couplings lay typically 10% from the measured ones, but small ones can be far off, and in four salts with nearly degenerate d orbitals Fe's Mössbauer splittings were mostly 1.6 to 3 times too large."}, "notes": ["Spin–orbit coupling is left out, which can move the gradients at and beside Pt. In our tests it moved some heavy elements' by next to nothing, and Bi's in Bi₂Se₃ by over half.", "The gradients are those of the magnetic state, whose order, uneven filling of the orbitals or slight distortion can give a site a gradient or an asymmetry that the structure's symmetry forbids."], "caution": "Some of these results are doubtful; see the notes after them.", "values": {"sites": null}, "structure": {"cell": {"a": 14.425, "b": 2.758, "c": 10.322, "beta": 117.45}, "sites": [["Pd", "2a", 0, 0, 0], ["Pd", "4i", 0.1673, 0, 0.4998], ["Pd", "4i", 0.3058, 0, 0.2487], ["Pt", "2d", 0, 0.5, 0.5], ["Pt", "4i", 0.0256, 0, 0.7465], ["Pt", "4i", 0.3344, 0, 0.0017], ["Pt", "4i", 0.3593, 0, 0.7507]], "relaxed_in": "r²SCAN", "starting_structure": "a calculated one from the Alexandria database"}, "ground_state": {"method": "r²SCAN", "program": "dft", "energy_above_hull_meV_per_atom": 34, "magnetic_order": "ferromagnetic", "kind_of_order_is_decided_in_this_method": false}, "notes_on_the_results": {"notes": ["The gradients are for atoms at rest. Vzz is the tensor's principal value of largest size, in 10²¹ V/m², and η its asymmetry. A site's number counts its element's sites in the structure's order. None is given as a value, since a gradient at Pt didn't settle.", "At Pt1, Vzz = −1.42 at 90° to its shortest bond (to Pt) and η = 0.74. A coarser mesh of k-points changes it by 16%.", "At Pt2, Vzz = +0.87 towards a neighbouring Pd and η = 0.51. A coarser mesh of k-points changes it by 13%.", "The gradient at Pt3 didn't settle, since its Vzz of about −0.98 changes by 0.30 on a coarser mesh of k-points.", "The gradient at Pt4 didn't settle, since its Vzz of about +0.47 changes by 0.25 on a coarser mesh of k-points.", "By Löwdin's projections, Pt1's d orbitals hold 8.94 electrons, and dxy + dx²−y² − (dxz + dyz)/2 − dz² is −0.02, with z along the axis of Vzz; Pt2's d orbitals hold 8.93 electrons, and dxy + dx²−y² − (dxz + dyz)/2 − dz² is −0.02, with z along the axis of Vzz. These counts move charge from anions to cations, so they compare only between sites with like neighbours, and to about 0.03 electron. A positive imbalance makes Vzz more positive, but uneven p orbitals, which aren't counted, often outweigh it.", "Vzz at other sites: Pd1 +1.37, Pd2 −1.27, Pd3 +0.82.", "At another element's site that isn't called unsure, a coarser mesh of k-points may change the gradient by up to a quarter, or by 0.04 × 10²¹ V/m² where it is small.", "The remaining notes are on the crystal's structure and ground state.", "Another structure of this formula, one from our own calculations in space group P2/m, lies 32 meV per atom below the crystal.", "The magnetic order is undecided, since the lowest states are too close to rank with confidence. DFT often gives a metal weak moments that the real one lacks, so this one's may not be real.", "The moments vanish in a run with spin–orbit coupling, so the magnetic order that is given may exist only without it."]}, "run_times": {"this_property": ["r²SCAN single point with electric field gradients, 2 runs (12 atoms, spin-polarised, 800 eV cutoff): 3.6 min (480 k-points) and 4.5 min (1,152 k-points) on 16 vCPUs (Intel Xeon).", "r²SCAN single point (12 atoms, 480 k-points, spin-polarised): 1.7 min on 16 vCPUs (Intel Xeon).", "Together these used 2.6 vCPU-hours."]}}